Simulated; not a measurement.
{"formula": "SrIrF6", "space_group": "P-1", "property": "electric field gradients and quadrupole couplings", "method": {"name": "r²SCAN", "program": "dft", "known_error": "These runs use the DFT code's usual PAW data, as the ground state did."}, "notes": ["The gradients are for atoms at rest. Vzz is the tensor's principal value of largest size. A coupling is the size of eQVzz/h, for the isotope's tabulated quadrupole moment Q (Stone, IAEA, INDC(NDS)-0833, 2021). A site's number counts its element's sites in the structure's order.", "Spin–orbit coupling is left out, which can move the gradients at and beside Ir. In our tests it moved some heavy elements' by next to nothing, and Bi's in Bi₂Se₃ by over half.", "The gradients are those of the magnetic state, whose order, uneven filling of the orbitals or slight distortion can give a site a gradient or an asymmetry that the structure's symmetry forbids. Where it makes a site's atoms differ, the largest is given. An NQR line leaves out the hyperfine field of that order, which would split it.", "The gradient at Ir depends on how its open d shell is filled, which spin–orbit coupling, left out here, can change. In our tests on four salts of Fe with nearly degenerate d orbitals, the splittings were mostly 1.6 to 3 times too large.", "The remaining notes are on the crystal's structure and ground state.", "The magnetic orders were compared without spin–orbit coupling, which is strong on Ir, and can change which is lowest.", "r²SCAN can choose the wrong magnetic order, or give one to a crystal that really has none."], "caution": "The crystal's structure or ground state is in some doubt; see the notes after the results.", "structure": {"cell": {"a": 4.599, "b": 4.791, "c": 4.821, "alpha": 97.49, "beta": 97.37, "gamma": 97.99}, "sites": [["Sr", "1a", 0, 0, 0], ["Ir", "1h", 0.5, 0.5, 0.5], ["F", "2i", 0.1553, 0.5602, 0.2567], ["F", "2i", 0.2589, 0.1587, 0.5621], ["F", "2i", 0.4436, 0.75, 0.8434]], "relaxed_in": "r²SCAN", "starting_structure": "a guess, made by putting other elements into another crystal's structure, and relaxing or resizing it with learned potentials"}, "values": {"sites": {"Sr": {"Vzz_1e21_V_per_m2": -3.15, "asymmetry": 0.5, "isotope": "87Sr", "quadrupole_coupling_size_MHz": 23.3, "highest_NQR_line_MHz": 3.8}, "Ir": {"Vzz_1e21_V_per_m2": -41.1, "asymmetry": 0.01, "Vzz_axis": "towards a neighbouring F", "isotope": "191Ir", "quadrupole_coupling_size_MHz": 811, "highest_NQR_line_MHz": 406}, "F1": {"Vzz_1e21_V_per_m2": 15.9, "asymmetry": 0.48}, "F2": {"Vzz_1e21_V_per_m2": 15.8, "asymmetry": 0.32}, "F3": {"Vzz_1e21_V_per_m2": 17.3, "asymmetry": 0.27}}}, "ground_state": {"method": "r²SCAN", "program": "dft", "energy_above_hull_meV_per_atom": 0, "magnetic_order": "ferromagnetic", "kind_of_order_is_decided_in_this_method": false}, "notes_on_the_results": {"notes": ["By Löwdin's projections in the DFT code, Ir's d orbitals hold 6.72 electrons, and dxy + dx²−y² − (dxz + dyz)/2 − dz² is −0.58, with z along the axis of Vzz. These counts move charge from anions to cations, so they compare only between sites with like neighbours, and to about 0.03 electron. A positive imbalance makes Vzz more positive, but uneven p orbitals, which aren't counted, often outweigh it.", "The gradient at Ir is less sure than the known error says.", "The remaining notes are on the crystal's structure and ground state.", "The crystal's relaxation began in space group R-3 with 8 atoms in the primitive cell, and didn't keep that symmetry.", "The magnetic order is undecided, since the lowest states are too close to rank with confidence.", "Without a U, the gap in r²SCAN of a compound with moments on an open d shell can be several times too narrow.", "We don't give the band gap with spin–orbit coupling, which is in doubt."]}, "run_times": {"this_property": ["r²SCAN single point with electric field gradients (8 atoms, 420 k-points, spin-polarised): 45 s on 4 vCPUs (Intel Xeon).", "r²SCAN single point (8 atoms, 420 k-points, spin-polarised): 23 s on 16 vCPUs (AMD EPYC).", "Together these used 9.1 vCPU-minutes."]}}